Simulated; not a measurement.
{"formula": "Rb3Ce2AcSe6", "space_group": "C2/m", "property": "band gap", "method": {"name": "HSE06, without phonons or spin–orbit coupling", "program": "dft", "known_error": "We have no test on such magnets, and in our tests on 44 magnetic insulators of 3d metals HSE06 missed the measured gap by 0.7 eV on average."}, "notes": ["Spin–orbit coupling, which is left out, splits a partly filled f shell, and may change this gap markedly.", "Coordinates of k are in the reciprocal axes of the conventional cell.", "The remaining notes are on the crystal's structure and ground state.", "r²SCAN leaves the 4f electron of trivalent Ce at the Fermi level, which can make an insulator a metal. A partly filled 4f shell has several states in r²SCAN, and a calculation can end in one that is up to 0.1 eV per atom above the lowest.", "r²SCAN+rVV10 can choose the wrong magnetic order, or give one to a crystal that really has none."], "values": {"band_gap_eV": 3.11, "gap_type": "indirect", "valence_top_at": "Γ", "conduction_bottom_at": "zone-boundary point k = (0, 1, 0)", "least_direct_gap_eV": 3.31, "least_direct_gap_at": "zone-boundary point k = (0.5, 0.5, −0.5)", "band_gap_with_spin_orbit_eV": null}, "structure": {"cell": {"a": 7.717, "b": 13.368, "c": 8.298, "beta": 108.1}, "sites": [["Rb", "2a", 0, 0, 0], ["Rb", "4g", 0, 0.3349, 0], ["Ce", "4h", 0, 0.1668, 0.5], ["Ac", "2d", 0, 0.5, 0.5], ["Se", "4i", 0.2254, 0, 0.7055], ["Se", "8j", 0.2403, 0.3284, 0.7056]], "relaxed_in": "r²SCAN+rVV10", "starting_structure": "a calculated one from the Alexandria database"}, "ground_state": {"method": "r²SCAN+rVV10", "program": "dft", "energy_above_hull_meV_per_atom": 3, "band_gap_eV": 1.08, "band_gap_with_spin_orbit_eV": 1.02, "magnetic_order": "antiferromagnetic"}, "notes_on_the_results": {"notes": ["HSE06 with spin–orbit coupling isn't set up here for magnets. The change that the coupling makes in r²SCAN+rVV10 would leave a gap of 3.05 eV, but what it does to this partly filled shell there needn't hold in HSE06."]}, "run_times": {"this_property": ["HSE06 single point with band energies (12 atoms, 18 k-points, bands at 5 k-points, spin-polarised): 3.4 min on 32 vCPUs (AMD EPYC)."]}}